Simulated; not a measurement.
{"formula": "RbCuPdSe5", "space_group": "P2_1/m", "property": "relaxed structure and formation energy", "method": {"name": "r²SCAN", "program": "dft", "known_error": "On compounds other than oxides and halides in our tests, it missed measured formation enthalpies by 0.06 eV per atom and volumes by 1.6% on average. Its competing phases and elements may have used any of our builds. Put on one zero, their energies agreed within 0.13 meV per atom in nine of ten, but about one magnetic run in fifty ended in another state."}, "notes": ["A learned potential took the relaxation's first steps, and DFT finished it. No distortion of lower symmetry was looked for, except any that an order of spins or orbitals brings, so the crystal may be unstable against one.", "The hull is built from a list of measured and predicted phases of these elements, in the same method. Most of those were relaxed by a learned potential and then loosely by DFT, which in a few left the potential's cell as it was.", "In our tests the cohesive energies of 22 transition metals missed by 0.4 eV per atom on average, and a compound carries its elements' errors in proportion.", "A label such as Se1 counts that element's sites, in the structure's order.", "Our list of phases has no other structure of this formula, so none was compared.", "r²SCAN puts Cu's and Ag's filled d levels too high, so such a compound's gap is typically 0.6 to 1.1 eV too narrow, and can close."], "structure": {"cell": {"a": 6.32, "b": 7.33, "c": 9.17, "beta": 102.49}, "sites": [["Rb", "2e", 0.2376, 0.25, 0.4496], ["Cu", "2e", 0.3942, 0.25, 0.8918], ["Pd", "2a", 0, 0, 0], ["Se", "2e", 0.5389, 0.25, 0.1538], ["Se", "2e", 0.7745, 0.25, 0.8645], ["Se", "2e", 0.788, 0.25, 0.6102], ["Se", "4f", 0.1937, 0.5094, 0.792]], "relaxed_in": "r²SCAN", "before_relaxation": {"source": "a measured one from the Crystallography Open Database", "space_group": "P2_1/m", "cell": {"a": 6.253, "b": 7.267, "c": 8.993, "beta": 102.28}, "sites": [["Rb", "2e", 0.2447, 0.25, 0.4507], ["Cu", "2e", 0.3892, 0.25, 0.8901], ["Pd", "2a", 0, 0, 0], ["Se", "2e", 0.5432, 0.25, 0.1597], ["Se", "2e", 0.776, 0.25, 0.8641], ["Se", "2e", 0.7912, 0.25, 0.6067], ["Se", "4f", 0.1885, 0.5126, 0.7871]]}}, "values": {"formation_energy_eV_per_atom": -0.506, "energy_above_hull_meV_per_atom": 0, "cohesive_energy_eV_per_atom": 3.18, "band_gap_eV": 1.13, "gap_is_direct": false, "least_direct_gap_eV": 1.18, "density_g_per_cm3": 5.21, "volume_Å3_per_atom": 25.92, "magnetic_order": "none", "dimensions_of_bonding": 3, "is_polar": false, "nearest_neighbours_Å": {"Se–Se": 2.35, "Cu–Se": 2.36, "Pd–Se": 2.48, "Rb–Se": 3.47}, "neighbours": {"Rb": "9 Se at 3.47 to 3.73 Å", "Cu": "4 Se (2 at 2.36, 1 at 2.38 and 1 at 2.47 Å) [CuSe₄, with angles of 86, 108, 114 and 117°]", "Pd": "4 Se at 2.48 Å [PdSe₄ square]", "Se1": "1 Cu at 2.38 Å, 2 Se at 2.42 Å and 1 Rb at 3.64 Å", "Se2": "1 Se at 2.35 Å, 1 Cu at 2.47 Å and 2 Pd at 2.48 Å", "Se3": "1 Se at 2.35 Å and 4 Rb (2 at 3.47 and 2 at 3.70 Å)", "Se4": "1 Cu at 2.36 Å, 1 Se at 2.42 Å, 1 Pd at 2.48 Å and 2 Rb at 3.58 and 3.73 Å"}, "shortest_distances_of_other_pairs_Å": {"Cu–Pd": 3.41, "Pd–Pd": 3.66, "Rb–Cu": 3.96}, "lowest_mixture_of_other_formulas": [{"formula": "Rb2PdSe8", "space_group": "I4_1/acd", "share_of_atoms": 0.458, "formation_energy_eV_per_atom": -0.558, "structure_is_by_analogy": true}, {"formula": "RbCu3Se3", "space_group": "Pm-3n", "share_of_atoms": 0.292, "formation_energy_eV_per_atom": -0.527, "structure_is_from": "Alexandria"}, {"formula": "PdSe2", "space_group": "Pbca", "share_of_atoms": 0.25, "formation_energy_eV_per_atom": -0.325, "structure_is_from": "the Materials Project"}], "energy_above_that_mixture_meV_per_atom": -15}, "measured": ["Measured at an unlisted temperature: a = 6.253 Å, b = 7.267 Å, c = 8.993 Å and β = 102.28° (Inorganic Chemistry, 2003; COD 4313763). The relaxed volume is 3.9% larger. In the measured cell, the relaxed fractional coordinates put every atom within 0.06 Å of its measured place."], "notes_on_the_results": {"notes": ["Through its 4 Se, Cu shares corners with 4 Pd. Through its 4 Se, Pd shares corners with 4 Cu and 2 Pd (Pd–Se–Pd 95°). That count leaves out Rb.", "The formation energy is relative to bcc Rb, fcc Cu, fcc Pd (ferromagnetic in r²SCAN, unlike the real metal; the moments lower that metal by about 10 meV per Pd atom) and trigonal Se.", "The relaxed crystal is itself among the listed phases, one from the Materials Project, and the Materials Project or the COD lists a sample in its space group.", "No moments survive from a start with parallel spins.", "The band gap is indirect, from a point near k = (0.5, 0.34, 0) to a point near k = (0.5, 0, −0.17). The least direct gap lies at the zone-boundary point k = (0.5, 0, 0). Here k is in the reciprocal axes of the conventional cell."]}, "run_times": {"relaxation_and_ground_state": ["The learned potential PET-MAD, first guess at the structure, which DFT may not use (16 atoms): 12 s on 4 vCPUs (Intel Xeon).", "r²SCAN single point (16 atoms, 24 k-points, spin-polarised): 24 s on 4 vCPUs (AMD EPYC).", "r²SCAN single point (16 atoms, 90 k-points): 9 s on 16 vCPUs (AMD EPYC).", "r²SCAN relaxation (16 atoms, 24 k-points, 7 steps): 16 s on 16 vCPUs (AMD EPYC).", "r²SCAN single point with band energies (16 atoms, 24 k-points, bands at 72 k-points): 13 s on 16 vCPUs (AMD EPYC).", "r²SCAN single point with band energies, 2 runs (16 atoms, 24 k-points): 31 s (bands at 9 k-points) and 44 s (bands at 25 k-points) on 4 vCPUs (AMD EPYC).", "Together these used 18 vCPU-minutes."]}}